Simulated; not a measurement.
{"formula": "Co3Ga", "space_group": "Pmmn", "property": "optical response and colour of a metal", "method": {"name": "r²SCAN", "program": "dft", "known_error": "In our tests on 21 metals, its reflectance near 633 nm missed the measured one by 4 percentage points in the median, but by 19 to 28 in copper, TiN and AuAl₂, and in an earlier test by 38 in VN."}, "notes": ["The spectrum is that of independent particles, without local fields or spin–orbit coupling. The free electrons' damping isn't calculated, but taken as 0.1 eV. The transitions between bands are smeared by 0.1 eV, and their lifetimes, which would smooth peaks and dips, are left out.", "A reflectance is a flat surface's at normal incidence, and the colour is that of its mirror reflection in daylight. They and ε are means over polarisations. The film is free-standing and has that mean ε, and the sunlight is AM1.5G. The sphere is far smaller than the wavelength, and a value for a range is a mean over photon energy.", "These are the figures of the magnetic order that is given, and can change much with that order. The plasma energy and colour can be far off if the moments are false.", "The lowest plasmon is taken as the first energy at which ε₁ rises through zero with an ε₂ under 2, or under 5 if that zero is sharp. The strongest peak of energy loss can lie far higher. Over 8 eV ε₁ often grazes zero, so the plasmon can be many eV wide, and another zero could have counted. Its energy hasn't been tested against measurement.", "The remaining notes are on the crystal's structure and ground state.", "r²SCAN puts the magnetic metals Cr, Fe and Co too low in energy beside many of their compounds, so one that has been made can seem unstable, most of all where that element is among its competing phases.", "r²SCAN can give a metal moments that are too large, or that the real one lacks, and can choose the wrong order."], "values": {"unscreened_plasma_energy_of_free_electrons_eV": 5.91, "least_unscreened_plasma_energy_over_polarisations_eV": 5.53, "polarisation_of_plasmon_and_onset": "along a", "lowest_plasmon_eV": 15.01, "interband_onset_eV": null, "reflectance_percent": {"450 nm": 56, "550 nm": 66, "633 nm": 69, "650 nm": 70}, "permittivity_at_633_nm": {"ε1": -14, "ε2": 20}, "interband_ε2": {"0.5 eV": 67, "0.75 eV": 48, "1 eV": 39, "1.25 eV": 35, "1.5 eV": 33, "2 eV": 19, "3 eV": 11, "5 eV": 6.1}, "plasmonic_quality_−ε1/ε2_at_633_nm": 0.67, "colour_CIELAB": {"L*": 85, "a*": 0, "b*": 8, "C*": 8}, "sunlight_absorbed_by_an_opaque_piece_percent": 31, "daylight_through_a_10_nm_film_percent": 24, "width_of_hyperbolic_range_eV": 0.0, "absorption_of_a_small_sphere_in_water_um2_per_um3": {"400 to 700 nm": 17, "700 to 1350 nm": 3.6}, "mean_interband_ε2_from_800_to_2500_nm": 42}, "structure": {"origin_choice": 2, "cell": {"a": 4.163, "b": 4.951, "c": 4.408}, "sites": [["Co", "2a", 0.25, 0.25, 0.1628], ["Co", "4e", 0.25, 0.0037, 0.66], ["Ga", "2b", 0.25, 0.75, 0.1629]], "relaxed_in": "r²SCAN", "starting_structure": "a calculated one from the Open Quantum Materials Database"}, "ground_state": {"method": "r²SCAN", "program": "dft", "energy_above_hull_meV_per_atom": 60, "magnetic_order": "ferromagnetic"}, "notes_on_the_results": {"notes": ["The free electrons' plasma energy is 5.91 eV (6.6 along a, 5.5 along b and 5.6 along c). The plasmon is given for light polarised along a, where the crystal conducts best. That polarisation's ε₁ first rises through zero at 4.68 eV, but with an ε₂ of 6.0 that is too damped to count as a plasmon. The lowest zero that is sharp, or has little loss, is the plasmon at 15.01 eV.", "Up to 8 eV, the mean ε₂ of the transitions between bands has a local peak of 7.2 at 5.8 eV. For light polarised along a, the ε₂ of the transitions between bands is already over 1 at 0.3 eV, the lowest energy that is looked at, so no onset is given. A clear window, in which it stays under 1 just above the plasmon, is looked for only where the plasmon lies under 5 eV.", "At 633 nm, depending on the polarisation, it reflects 72% along a, 65% along b and 71% along c, a contrast of 7 points.", "The absorption of a small sphere of it in water has no strong, clear peak between 0.5 and 5 eV, but rises to 63 μm² per μm³ by 5 eV. The sphere's plasmon needs ε₁ near −3.5 and a small ε₂.", "From 5.72 eV to 6.73 eV, ε₁ is negative for one polarisation and positive for another, and that is the widest of several such stretches. But to count as hyperbolic it has to be larger in size than ε₂ in both, and no such range is 0.05 eV wide. Within that stretch it comes nearest at 6.44 eV, where ε is 1.2 + 6.4i along a, −1.5 + 6.6i along b and −1.7 + 6.8i along c.", "The remaining notes are on the crystal's structure and ground state.", "Another structure of this formula, one built by analogy with a form of Fe₃Ga, in space group Fm-3m, lies 49 meV per atom below the crystal."]}, "run_times": {"this_property": ["r²SCAN single point with independent-particle optics (8 atoms, 896 k-points, 61 empty bands, spin-polarised): 21 min on 16 vCPUs (AMD EPYC)."]}}